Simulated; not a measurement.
{"material": "amorphous Zr₇₇Ni₉P₈Ta₆", "family": "amorphous metals", "design": {"base": "Zr", "second": "Ni", "second_percent": 9, "third": "P", "third_percent": 8, "fourth": "Ta", "fourth_percent": 6}, "nominal_atomic_percent": {"Ni": 9.0, "P": 8.0, "Ta": 6.0, "Zr": 77.0}, "method": "One cell of this glass, which learned potentials quenched from the melt and DFT then relaxed. One cell's values scatter about the glass's. So fast a quench leaves more disorder than a real glass has, and the composition may really crystallise or unmix. VASP then calculated the cells in r²SCAN at one k-point, without spin. A cell counts as relaxed if no force is over 0.15 eV/Å. For the moduli, our DFT code relaxed the atoms of this cell further, to a tolerance of 0.01 eV/Å, in r²SCAN at one k-point, at VASP's volume and with spin treated as in VASP. Atoms moved by up to 0.60 Å, so the moduli are of a slightly different structure from the other values'. Our DFT code then relaxed the atoms again under each of six strains, at ±1%. A cell gives no moduli if an atom then moves by over 0.15 Å. One k-point is coarse for a metal, so a finer mesh could move the moduli either way. The moduli are Voigt's averages, an upper bound. Neighbours are counted within the mean of their solid-angle shells (but within 0.4 Å of the sum of their covalent radii for a pair of B or P with B, Si, P or Ge), and their means are over the atoms. The mean bond length averages each kind of bond's median. The formation energy is from the elements' crystals and molecules, whose runs had their own cutoff and k-meshes, with no correction.", "check_against_measurements": {"summary": "Against measurements on amorphous metals, this method's mean error, and its root-mean-square error in a change, were: density 3% high and 9% (31 cases); Young's modulus 9% low and 17% (58 cases, and 2 with no value). Over amorphous materials of all sorts, they were 1% high and 2% for 50 bond lengths, and 1% high and 13% for 53 coordination numbers. No formation energy or thermal conductivity was compared. Magnetisations were compared almost only for alloys rich in Fe, Co and Ni. The spins start parallel, so a dilute alloy can keep a moment here and really be no ferromagnet, as Co₄₅Y₅₅ did, with 0.12 T. Moduli for which DFT relaxed the atoms under strain, as here, weren't compared with measurements. In those that were, a learned potential proposed how the atoms shift, which relaxes them less fully, and so gives stiffer values. So this record's method is probably further below measured moduli, on average, than that comparison shows.", "properties": {"density": {"bar": "missed, with an error in a change of 9%, against a bar of 5.5% and 80% for predicting no change", "least_change_taken_as_resolved": "10%"}, "Young's modulus": {"bar": "unchecked", "least_change_taken_as_resolved": "22%"}}}, "atoms_in_the_cell": {"Ni": 9, "P": 8, "Ta": 6, "Zr": 77}, "density_g_per_cm3": 7.087, "youngs_modulus_gpa": 70.401, "mean_coordination": 12.36, "mean_bond_length_angstrom": 3.12, "formation_energy_ev_per_atom": -0.204, "bulk_modulus_gpa": 105.331, "shear_modulus_gpa": 25.35, "failures": [], "structure_from_the_learned_potential": {"cubic_cell_side_angstrom": 12.793, "positions_angstrom": {"Ni": [[7.223, 7.406, 10.114], [9.574, 11.908, 4.267], [5.302, 10.859, 10.284], [6.195, 2.674, 12.068], [5.77, 5.226, 10.085], [3.842, 4.649, 6.87], [8.923, 2.47, 11.7], [5.474, 0.242, 5.331], [6.313, 4.117, 7.656]], "P": [[10.684, 2.354, 5.658], [10.421, 10.031, 1.304], [9.445, 1.654, 9.359], [0.913, 1.583, 12.626], [10.032, 6.299, 3.819], [0.312, 11.205, 11.31], [9.819, 0.718, 0.305], [1.946, 9.288, 8.436]], "Ta": [[8.135, 2.38, 1.197], [3.901, 1.301, 2.672], [10.426, 8.864, 8.887], [5.8, 0.709, 0.786], [10.064, 7.471, 6.402], [2.308, 7.416, 12.194]], "Zr": [[3.873, 3.553, 9.304], [0.335, 2.826, 4.993], [11.55, 2.772, 0.548], [4.824, 0.519, 10.407], [2.764, 10.097, 10.827], [11.718, 5.929, 8.994], [6.425, 3.299, 5.241], [3.42, 3.064, 4.895], [10.379, 3.996, 10.465], [2.59, 6.684, 9.516], [0.964, 1.279, 2.533], [0.418, 9.531, 0.589], [12.094, 12.335, 0.824], [0.043, 8.513, 10.472], [5.18, 7.784, 11.458], [3.118, 8.517, 3.889], [0.046, 7.814, 7.273], [8.934, 3.494, 7.326], [4.505, 6.604, 1.565], [11.802, 2.301, 8.113], [7.35, 11.041, 4.914], [5.541, 6.442, 7.89], [11.495, 0.769, 10.856], [8.433, 11.712, 1.728], [2.684, 12.267, 0.358], [9.136, 8.872, 3.678], [2.673, 0.194, 5.127], [9.134, 3.647, 3.885], [4.912, 11.511, 2.852], [4.8, 9.166, 8.584], [1.352, 7.011, 1.98], [3.829, 4.986, 12.002], [4.459, 10.595, 5.792], [0.943, 3.529, 10.661], [7.539, 6.128, 2.508], [7.913, 5.92, 5.554], [2.101, 4.032, 1.654], [8.173, 8.578, 0.389], [8.733, 0.748, 6.128], [1.235, 10.254, 5.898], [7.9, 9.059, 7.399], [1.785, 0.544, 10.322], [10.483, 1.199, 3.076], [3.49, 9.387, 1.034], [4.978, 1.625, 7.362], [1.339, 4.665, 7.484], [8.517, 6.001, 8.701], [5.943, 10.743, 12.703], [6.992, 1.068, 3.451], [1.746, 5.602, 4.516], [3.523, 2.245, 12.542], [9.872, 7.135, 11.245], [10.5, 10.518, 11.49], [11.341, 5.021, 5.932], [6.25, 8.96, 2.512], [7.752, 9.839, 10.295], [12.57, 5.742, 12.334], [3.177, 11.761, 8.051], [1.819, 1.662, 7.511], [6.489, 11.872, 8.098], [6.025, 8.253, 5.328], [9.605, 11.805, 8.698], [12.241, 0.075, 5.809], [3.06, 7.48, 6.576], [12.31, 7.836, 4.307], [12.716, 11.209, 8.69], [11.76, 10.797, 3.431], [7.927, 0.057, 11.267], [12.128, 4.825, 2.787], [4.837, 5.785, 4.472], [9.68, 4.932, 0.804], [10.675, 10.278, 6.199], [10.957, 7.53, 1.499], [1.824, 11.116, 2.907], [5.494, 3.662, 1.956], [7.029, 2.751, 9.667], [7.217, 5.165, 12.082]]}}, "structure_relaxed_by_dft": {"cubic_cell_side_angstrom": 12.769, "positions_angstrom": {"Ni": [[7.228, 7.372, 10.134], [9.62, 11.966, 4.429], [5.271, 10.738, 10.278], [6.031, 2.754, 11.953], [5.819, 5.091, 10.091], [3.915, 4.602, 6.808], [8.827, 2.436, 11.677], [5.443, 0.326, 5.23], [6.356, 4.057, 7.697]], "P": [[10.679, 2.363, 5.674], [10.38, 9.991, 1.295], [9.422, 1.668, 9.276], [0.803, 1.478, 12.46], [10.035, 6.277, 3.848], [0.273, 11.202, 11.255], [9.8, 0.779, 0.349], [1.902, 9.182, 8.454]], "Ta": [[8.129, 2.433, 1.214], [3.907, 1.33, 2.683], [10.363, 8.825, 8.882], [5.802, 0.744, 0.743], [10.04, 7.349, 6.407], [2.431, 7.387, 12.196]], "Zr": [[3.886, 3.481, 9.339], [0.363, 2.756, 4.885], [11.57, 2.799, 0.556], [4.744, 0.416, 10.45], [2.706, 10.138, 10.78], [11.747, 5.78, 9.037], [6.419, 3.365, 5.258], [3.404, 3.086, 4.851], [10.34, 3.947, 10.543], [2.574, 6.615, 9.52], [1.012, 1.271, 2.425], [0.314, 9.48, 0.484], [11.996, 12.256, 0.796], [0.015, 8.419, 10.455], [5.208, 7.761, 11.411], [3.137, 8.598, 3.898], [12.762, 7.739, 7.31], [8.966, 3.647, 7.316], [4.566, 6.711, 1.543], [11.79, 2.347, 8.13], [7.443, 11.038, 4.901], [5.499, 6.346, 7.926], [11.41, 0.743, 10.812], [8.453, 11.683, 1.763], [2.707, 12.283, 0.315], [9.106, 8.842, 3.726], [2.604, 0.162, 5.069], [9.123, 3.659, 3.909], [4.91, 11.507, 2.828], [4.768, 9.085, 8.589], [1.374, 7.144, 2.027], [3.896, 4.948, 12.009], [4.583, 10.66, 5.768], [0.937, 3.557, 10.601], [7.513, 6.149, 2.508], [7.832, 5.927, 5.53], [2.3, 4.226, 1.81], [8.163, 8.556, 0.297], [8.615, 0.906, 6.217], [1.214, 10.213, 5.898], [7.863, 9.024, 7.36], [1.744, 0.568, 10.181], [10.487, 1.177, 3.082], [3.43, 9.406, 0.984], [4.859, 1.533, 7.334], [1.453, 4.693, 7.42], [8.574, 6.087, 8.704], [5.956, 10.736, 12.682], [7.002, 1.094, 3.474], [1.611, 5.603, 4.556], [3.379, 2.268, 12.512], [9.942, 7.14, 11.281], [10.43, 10.489, 11.439], [11.426, 4.975, 5.908], [6.354, 9.061, 2.466], [7.73, 9.823, 10.223], [12.699, 5.753, 12.437], [3.169, 11.66, 8.035], [1.781, 1.655, 7.374], [6.481, 11.888, 8.124], [5.987, 8.201, 5.259], [9.556, 11.807, 8.625], [12.162, 0.056, 5.943], [3.082, 7.574, 6.531], [12.273, 7.872, 4.368], [12.614, 11.091, 8.668], [11.742, 10.8, 3.419], [7.894, 0.018, 11.289], [12.161, 4.849, 2.761], [4.695, 5.797, 4.375], [9.625, 4.925, 0.822], [10.735, 10.157, 6.175], [10.899, 7.466, 1.542], [1.809, 11.01, 2.807], [5.513, 3.701, 1.97], [6.943, 2.517, 9.576], [7.241, 5.121, 12.076]]}}, "run_times": ["tight r²SCAN relaxation in our DFT code, 6 runs (100 atoms): 46 to 366 s each on 16 vCPUs (AMD EPYC, Intel Xeon).", "r²SCAN relaxations in our DFT code at a strain of each sign, 22 runs (100 atoms): 102 to 397 s each on 16 vCPUs (AMD EPYC, Intel Xeon)."]}